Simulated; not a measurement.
{"formula": "La6SiP4", "space_group": "Cmcm", "property": "surface energy and work function", "of": {"face": "(0 1 0)", "termination": "2 La, with La at 0.61 Å beneath it as cut"}, "method": {"name": "r²SCAN+rVV10 on a slab", "program": "dft", "known_error": "In our r²SCAN tests on four faces of Fe and Ni, work functions were 0.25 to 1.0 eV too low, and Fe's mean surface energy matched measurement; other magnets' are untested."}, "notes": ["The slab was started in the crystal's magnetic order, and no other was tried at the face.", "The surface stress is rough: in our test on one face of a metal, it went from 0.8 to 1.9 N/m with the mesh and the thickness.", "The slab is bare and stoichiometric. A learned potential (PET-OMat) chose its cut and starting positions, from which r²SCAN+rVV10 relaxed it, with its middle held. A reconstruction may have been missed, and no other thickness was tried."], "caution": "Some of these results are doubtful; see the notes after them.", "values": {"surface_energy_J_per_m2": 1.45, "work_function_eV": 3.06, "tensile_surface_stress_averaged_over_directions_N_per_m": -0.6, "outer_atoms_move_out_from_slab_middle_A": {"La": -0.16}}, "structure": {"cell": {"a": 4.266, "b": 13.978, "c": 21.474}, "sites": [["La", "4a", 0, 0, 0], ["La", "4c", 0, 0.1813, 0.25], ["La", "8f", 0, 0.2751, 0.5828], ["La", "8f", 0, 0.4528, 0.1644], ["Si", "4c", 0, 0.8374, 0.25], ["P", "8f", 0, 0.0896, 0.1273], ["P", "8f", 0, 0.3623, 0.0431]], "relaxed_in": "r²SCAN+rVV10", "starting_structure": "a calculated one from the Alexandria database", "slab": {"atoms": 44, "thickness_A": 14.0, "surface_cell": {"a": 4.27, "b": 21.47, "gamma": 90.0}}}, "ground_state": {"method": "r²SCAN+rVV10", "program": "dft", "energy_above_hull_meV_per_atom": 3, "magnetic_order": "ferromagnetic", "kind_of_order_is_decided_in_this_method": false}, "notes_on_the_results": {"notes": ["Relaxing forms new La–Si bonds of 3.14 Å in place of severed ones.", "It moves Si atoms by up to 1.7 Å, so the values are of a face that has rearranged, and may no longer end as it was cut.", "The cut breaks 8.7 La–P (2.99 Å) and 4.4 La–Si (3.05 Å) bonds per nm², besides 4.4 La–Si (3.92 Å) contacts, for the two new faces together.", "The remaining notes are on the crystal's structure and ground state.", "The magnetic order is undecided, since a rougher run with opposed spins, which are slight within the atomic spheres, ended near or below parallel spins and wasn't followed up. DFT often gives a metal weak moments that the real one lacks, so this one's may not be real."]}, "run_times": {"this_property": ["The learned potential PET-OMat, first guess at the structure, which DFT may not use (22 atoms): 12 s on 4 vCPUs (AMD EPYC).", "The learned potential PET-OMat, screening and relaxations of candidate slabs, 4 runs: from 7 s (at most 96 atoms) to 5.3 min (at most 96 atoms, 13 faces) on 16 vCPUs, summing to 9.4 min.", "r²SCAN+rVV10 relaxation in a fixed cell, 3 runs (spin-polarised, cell with vacuum): from 3.8 min (22 atoms, 45 k-points, 5 steps) to 8.7 min (44 atoms, 27 k-points, 5 steps) on 16 vCPUs (Intel Xeon), summing to 19 min.", "r²SCAN+rVV10 relaxation in a fixed cell (110 atoms, 6 k-points, spin-polarised, cell with vacuum, 6 steps): 2.9 min on 32 vCPUs (AMD EPYC).", "r²SCAN+rVV10 single point, 8 runs (spin-polarised): from 4.7 min (22 atoms, 416 k-points) to 10 min (22 atoms, 372 k-points) on 16 vCPUs (Intel Xeon), summing to 59 min.", "Together these used 25 vCPU-hours.", "These runs were for 4 cuts of its faces together."]}}